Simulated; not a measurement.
{"formula": "Ag2TeO4", "space_group": "Fddd", "property": "electric field gradients and quadrupole couplings", "method": {"name": "r²SCAN", "program": "dft", "known_error": "In our tests on 74 crystals, 83 quadrupole couplings of various elements lay typically 10% from the measured ones, and within 25% four times in five, though small ones can be far off."}, "notes": ["The gradients are for atoms at rest. Vzz is the tensor's principal value of largest size. A coupling is the size of eQVzz/h, for the isotope's tabulated quadrupole moment Q (Stone, IAEA, INDC(NDS)-0833, 2021).", "Spin–orbit coupling is left out, which can move the gradients at and beside Te. In our tests it moved some heavy elements' by next to nothing, and Bi's in Bi₂Se₃ by over half.", "The remaining notes are on the crystal's structure and ground state.", "A real form can lie above another if it is made at high pressure or temperature. DFT can also misrank two forms, as r²SCAN puts rutile above anatase, and hcp Co above bcc.", "r²SCAN puts Cu's and Ag's filled d levels too high, so such a compound's gap is typically 0.8 to 1.5 eV too narrow, and can close."], "caution": "Some of these results are doubtful; see the notes after them.", "structure": {"origin_choice": 2, "cell": {"a": 6.518, "b": 10.221, "c": 12.961}, "sites": [["Ag", "16f", 0.125, 0.4706, 0.125], ["Te", "8a", 0.125, 0.125, 0.125], ["O", "32h", 0.0336, 0.2655, 0.4538]], "relaxed_in": "r²SCAN", "starting_structure": "a calculated one from the Alexandria database"}, "values": {"sites": {"Ag": {"Vzz_1e21_V_per_m2": 10.7, "asymmetry": 0.57}, "Te": {"Vzz_1e21_V_per_m2": -0.91, "asymmetry": 0.95}, "O": {"Vzz_1e21_V_per_m2": 14.4, "asymmetry": 0.22, "Vzz_axis": "towards a neighbouring Te", "isotope": "17O", "quadrupole_coupling_size_MHz": 8.89, "highest_NQR_line_MHz": 2.64}}}, "ground_state": {"method": "r²SCAN", "program": "dft", "energy_above_hull_meV_per_atom": 120, "magnetic_order": "none"}, "notes_on_the_results": {"notes": ["By Löwdin's projections, O's p orbital along the axis of Vzz holds 1.42 electrons, and the two across it 1.80 each on average. These counts move charge from anions to cations, so they compare only between sites with like neighbours, and to about 0.03 electron. In our tests such counts followed large changes of a gradient, but not always those of about 10%.", "At Ag and Te, a coarser mesh of k-points may change the gradient by up to a quarter, or by 0.04 × 10²¹ V/m² where it is small.", "Where the asymmetry is near 1, Vzz's sign and axis say little.", "The remaining notes are on the crystal's structure and ground state.", "The crystal lies 120 meV per atom above another structure of this formula, one from the Materials Project in space group C2/c.", "Spin–orbit coupling takes the ground state's density of states at the Fermi level from 0.04 to 0.07 per eV per atom."]}, "run_times": {"this_property": ["r²SCAN single point with electric field gradients, 2 runs (14 atoms): 12 s (432 k-points) and 17 s (1,024 k-points) on 16 vCPUs (Intel Xeon).", "r²SCAN single point (14 atoms, 432 k-points): 17 s on 16 vCPUs (Intel Xeon).", "Together these used 12 vCPU-minutes."]}}